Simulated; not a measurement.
{"formula": "MnU2N3", "space_group": "Immm", "property": "Bader charges", "method": {"name": "r²SCAN, with Bader's analysis of the density", "program": "our DFT code", "known_error": "In our tests on over 100 crystals, our DFT code's and VASP's mean charges of an element differed by 0.01 e in the median, and by about 0.3 e at most, in perchlorates, where our DFT code's match a calculation with all the electrons."}, "notes": ["A Bader charge is not an oxidation state: in a salt it's usually smaller, and in an alloy it also counts how the atoms share the space.", "Our own script averages the atoms' charges, and gives any maximum of the density on a bond between two like atoms of a non-metal or metalloid to those atoms.", "Electrons between the atoms, as in an electride, count as an atom's unless the density has a maximum there.", "The values leave out spin–orbit coupling.", "The remaining notes are on the crystal's structure and ground state.", "A partly filled 5f shell has several states in r²SCAN, and a calculation can end in one that is up to 0.1 eV per atom above the lowest, with another gap and another ranking of the magnetic orders. In our tests, r²SCAN's volumes for metals with moments on uranium ran from 4% too small to 7% too large. In our tests against measurement, r²SCAN bound U₂N₃ too strongly, by 0.12 to 0.15 eV per atom, though it had UN's formation energy right.", "DFT can miss strong correlation in the 5f bands of uranium, so the real states at the Fermi level may be quite different.", "r²SCAN can give a metal moments that are too large, or that the real one lacks, and can choose the wrong order."], "caution": "The crystal's structure or ground state is in some doubt; see the notes after the results.", "structure": {"cell": {"a": 3.359, "b": 3.803, "c": 12.154}, "sites": [["Mn", "2a", 0, 0, 0], ["U", "4i", 0, 0, 0.3545], ["N", "2d", 0.5, 0, 0.5], ["N", "4i", 0, 0, 0.1669]], "relaxed_in": "r²SCAN", "starting_structure": "a calculated one from the Materials Project"}, "values": {"mean_charges_e": {"Mn": 0.89, "U": 2.0, "N": -1.63}, "mean_basin_volumes_Å3": {"Mn": 10.8, "U": 16.9, "N": 11.0}}, "ground_state": {"method": "r²SCAN", "program": "our DFT code", "energy_above_hull_meV_per_atom": 2, "magnetic_order": "ferrimagnetic"}, "notes_on_the_results": {"notes": ["The remaining notes are on the crystal's structure and ground state.", "The ground state's moments on uranium are the spins alone, without the orbital moments that spin–orbit coupling brings. The real moments on uranium, and their order, may be quite different, and in many such metals they vanish."]}, "run_times": {"this_property": ["Our DFT code, r²SCAN single point with Bader charges (6 atoms, 1,125 k-points, spin-polarised): 71 s on 4 vCPUs (AMD EPYC)."]}}